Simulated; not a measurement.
{"formula": "RuP4", "space_group": "P-1", "property": "point defect", "of": {"defect": "Ge on P's site", "site": ["P", "2i", 0.2059, 0.7042, 0.8759]}, "method": {"name": "r²SCAN supercell at one k-point, searched from several starting structures in PBEsol, corrected for its size, and set against HSE06's band edges", "program": "VASP 6.6.1, with our DFT code for the band edges and the permittivity, and pydefect 0.10.1 for the correction", "known_error": "Twenty-four acceptors' levels were 0.26 eV from measured ones on average, and mostly too deep; formation energies were 0.5 eV off for Schottky and Frenkel pairs, nearly all in halides, and a like calculation of neutral oxygen vacancies was 0.8 eV off."}, "notes": ["Charges from +1 to −1 were calculated, in a supercell of 75 atoms whose images lie 10.2 Å apart. There, at one mean-value k-point, away from Γ, VASP relaxed ten defect structures with PBEsol, and then, with r²SCAN, the best at each charge that the defect held. A relaxation stops, often at its first step in the second functional, once it is predicted to gain under 4 meV more in the first or 8 meV in the second, and that gain is counted. One that runs out of steps may have up to 50 meV left. The size correction (after Kumagai and Oba) uses a static permittivity of 17.8 to 19.6 by axis. Of three sites it is on the one that is lowest at a charge of −1, by 0.06 and 0.31 eV in PBEsol. Its other charges were started only there, and on another site its levels may differ. Of the six sites that P has, only three were calculated.", "This method has missed carriers that trap themselves on low-spin Co in its oxides, so it may miss one on Ru here, and a level near a band edge may in truth be deeper.", "Only the nearest neighbours are listed, so longer bonds may be left out.", "The remaining notes are on the crystal's structure and ground state.", "The gap in r²SCAN is typically 20 to 30% too narrow, by our tests."], "caution": "Some of these results are doubtful; see the notes after them.", "values": {"host_band_gap_eV": 1.93, "stable_charges": [0, -1], "transition_levels": [{"charges": "0/-1", "above_valence_band_eV": 0.18, "below_conduction_band_eV": 1.75}], "formation_energy_with_fermi_level_at_valence_band_top_eV": {"0": 1.67, "-1": 1.85}, "formation_energy_with_fermi_level_in_mid_gap_eV": 0.88, "growth_for_these_energies": {"favours_the_defect": "most", "chemical_potentials_from_elements_at_0_K_eV": {"Ge": 0.0, "P": -0.23}, "in_equilibrium_with": ["elemental Ge", "solid RuP₃ from the Materials Project"]}, "unpaired_electrons": {"0": 1, "-1": 0}}, "structure": {"cell": {"a": 4.732, "b": 7.17, "c": 7.548, "alpha": 111.1, "beta": 90.37, "gamma": 100.52}, "sites": [["Ru", "1a", 0, 0, 0], ["Ru", "2i", 0.0587, 0.6265, 0.3291], ["P", "2i", 0.1787, 0.1616, 0.7849], ["P", "2i", 0.2059, 0.7042, 0.8759], ["P", "2i", 0.273, 0.4272, 0.4508], ["P", "2i", 0.3409, 0.914, 0.5625], ["P", "2i", 0.3912, 0.1691, 0.2316], ["P", "2i", 0.4016, 0.6317, 0.0993]], "relaxed_in": "r²SCAN", "starting_structure": "a measured one from the Crystallography Open Database"}, "ground_state": {"method": "r²SCAN", "program": "our DFT code", "energy_above_hull_meV_per_atom": 0, "magnetic_order": "none"}, "notes_on_the_results": {"notes": ["Aligned by the mean electrostatic potential, HSE06's valence-band top lies 0.39 eV below r²SCAN's, and its conduction-band bottom 0.21 eV above r²SCAN's, whose gap is 1.32 eV with the supercell's settings. Unless it is said below, a deep level stays put while those edges move, so its depth changes by that edge's shift.", "At a charge of 0 the hole has a wide orbital made of the band's own states, so that hole's energy is counted from the valence-band top, and moves with it from r²SCAN to HSE06.", "At a charge of −1, it has 2 P at 2.28 to 2.36 Å and 2 Ru at 2.45 to 2.48 Å, where P had 2 P at 2.18 to 2.24 Å and 2 Ru at 2.38 to 2.42 Å. At a charge of 0, with one unpaired electron and 41% of the atoms' spin on two Ru, it has 2 P at 2.34 Å and 2 Ru at 2.42 to 2.49 Å, where P had 2 P at 2.18 to 2.24 Å and 2 Ru at 2.38 to 2.42 Å.", "The following capture's numbers are only for information, and aren't settled, since a carrier has a wide orbital, which so small a cell confines. At a charge of 0 the defect can capture an electron from the conduction-band bottom, which frees 1.75 eV. The atoms then move, by 1.0 amu^½ Å in mass-weighted distance, and give 0.12 eV to phonons, so the emission peaks at 1.63 eV. Of that relaxation, 0.02 eV is the correction for the cell's size, mostly for the ions' polarisation beyond it. The motion and its forces are only those within the cell. By the forces that set off that motion, the phonons' mean energy is 40 meV, and so the Huang–Rhys factor is 2.9. That makes the band 0.16 eV wide at half its height in the cold, and 0.20 eV at 300 K. The two states' parabolas cross 5.7 eV up, which is the classical barrier to capture without light. Any error in HSE06's gap passes into these energies.", "With the Fermi level at the valence-band top, the formation energy is 1.69 eV at a charge of +1. By these runs that charge is never stable, and in a larger cell the defect may not keep it.", "With the Fermi level less than 0.08 eV below the conduction-band bottom its energy is below zero, so it would form until it had pushed the Fermi level back."]}, "run_times": {"this_property": ["Our DFT code, r²SCAN single point (15 atoms, 45 k-points): 9 s on 4 vCPUs (AMD EPYC).", "Our DFT code, HSE06 single point with band energies (15 atoms, 72 k-points, bands at 8 k-points): 4.9 min on 16 vCPUs (AMD EPYC).", "Our DFT code, r²SCAN single point with band energies (15 atoms, 96 k-points, bands at 4 k-points): 10 s on 16 vCPUs (Intel Xeon).", "Our DFT code, r²SCAN DFPT Γ-point phonons, permittivity and Born charges with their ground state (15 atoms, 72 k-points, 240-point k-mesh for the density and further k-points of its own for the field's response): 2.2 min on 16 vCPUs (AMD EPYC).", "pydefect, finite-size charge corrections, 12 runs: 2 to 4 s each on 4 vCPUs (AMD EPYC), summing to 32 s.", "Its runs, timed or not, include those on the perfect crystal, and any on an element, but not those behind its hull of competing phases."]}}